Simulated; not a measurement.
{"material": "amorphous In₉₅Zr₅ oxide", "family": "amorphous oxide semiconductors", "design": {"base": "In", "second": "Zr", "second_percent": 5, "third": null, "third_percent": 0, "fourth": null, "fourth_percent": 0}, "nominal_atomic_percent": {"In": 37.62, "O": 60.4, "Zr": 1.98}, "method": "One cell of this glass, which learned potentials quenched from the melt and DFT then relaxed. One cell's values scatter about the glass's. Springs kept the hot anions from pairing. So fast a quench leaves more disorder than a real glass has, and the composition may really crystallise or unmix. VASP then calculated the cells in r²SCAN+rVV10 at one k-point, without spin. A cell counts as relaxed if no force is over 0.15 eV/Å. A learned potential proposes how the ions follow a strain or a field, and directions in which it slides are pinned. That can leave one cell's modulus a fifth too high. The moduli are Voigt's averages, an upper bound. Neighbours are counted within 1.32 times the cation's usual distance to its three nearest anions, and their means are over the cations. The mean bond length averages each kind of bond's median. The formation energy is from the elements' crystals and molecules, whose runs had their own cutoff and k-meshes, with no correction. The electrons' responses are plain r²SCAN's. ε∞ is from our DFT code, by perturbation theory on a 3×3×3 mesh, with the cells as VASP had relaxed them. The ions' part of κ is VASP's, with Born charges from a finite field at one k-point. The spectrum is VASP's, of independent electrons on a 3×3×3 mesh, with the empty bands raised by HSE06's shift. Tauc's line is fitted where α is 30,000 to 200,000 per cm, and no gap is given where it ends well below the cells' lowest transitions. The index is at 633 nm, from our DFT code's ε∞, with that spectrum's dispersion.", "check_against_measurements": {"summary": "Against measurements on dense films and bulk glasses of oxides and oxynitrides, this method's mean error, and its root-mean-square error in a change, were: density 1% low and 5% (45 cases); Young's modulus 18% low and 21% (29 cases); index 1% high and 3% (34 cases); dielectric constant κ 3% low and 37% (76 cases); Tauc gap 13% low and 23% (31 cases, and 1 with no value). Over amorphous materials of all sorts, they were 1% high and 2% for 50 bond lengths, and 1% high and 13% for 53 coordination numbers. No formation energy or thermal conductivity was compared. Those cases had ε∞ from VASP's finite field at one k-point, so the index and κ with our DFT code's ε∞ haven't been compared with measurements.", "properties": {"density": {"bar": "met", "least_change_taken_as_resolved": "12%"}, "Young's modulus": {"bar": "missed, with an error in a change of 21% (23% among films), against a bar of 11% and 64% for predicting no change", "least_change_taken_as_resolved": "26%"}, "refractive index": {"bar": "missed, with an error in a change of 4.1% among films, against a bar of 3.5% and 19% for predicting no change", "least_change_taken_as_resolved": "7%"}, "dielectric constant κ": {"bar": "missed, with an error in a change of 37% (45% among films), against a bar of 15% and 90% for predicting no change", "least_change_taken_as_resolved": "57%"}, "mean bond length": {"bar": "missed, with an error in a change of 2.7% among films, against a bar of 2% and 22% for predicting no change", "least_change_taken_as_resolved": "4%"}, "mean coordination number": {"bar": "missed, with an error in a change of 13% (15% among films), against a bar of 10% and 69% for predicting no change", "least_change_taken_as_resolved": "17%"}}}, "atoms_in_the_cell": {"In": 38, "O": 61, "Zr": 2}, "density_g_per_cm3": 6.905, "youngs_modulus_gpa": 135.003, "mean_coordination": 5.75, "mean_bond_length_angstrom": 2.172, "formation_energy_ev_per_atom": -1.897, "static_dielectric_constant": 16.463, "refractive_index": 2.212, "bulk_modulus_gpa": 125.368, "shear_modulus_gpa": 51.117, "electronic_dielectric_constant": 4.579, "hse06_gap_between_levels_at_gamma_ev": 2.114, "failures": [], "structure_from_the_learned_potential": {"cubic_cell_side_angstrom": 11.018, "positions_angstrom": {"In": [[8.77, 0.13, 3.464], [0.819, 5.073, 3.391], [5.757, 6.739, 10.605], [4.507, 7.175, 7.441], [8.804, 1.763, 10.951], [2.266, 2.39, 0.514], [7.609, 6.228, 2.439], [0.371, 10.229, 0.484], [7.854, 8.632, 5.698], [7.255, 3.703, 8.191], [8.084, 9.41, 0.575], [0.831, 1.676, 8.721], [0.437, 10.723, 5.832], [4.292, 10.543, 5.99], [5.533, 8.997, 3.385], [9.958, 6.531, 0.281], [8.03, 7.0, 8.191], [5.812, 0.977, 2.48], [1.969, 7.386, 1.138], [2.367, 9.535, 8.396], [10.442, 4.372, 8.766], [6.362, 1.909, 5.718], [6.269, 10.312, 8.786], [4.232, 9.632, 0.118], [4.274, 1.842, 8.769], [4.328, 5.771, 2.335], [2.409, 7.485, 4.968], [8.44, 3.339, 2.768], [2.247, 4.363, 6.608], [9.268, 5.614, 5.187], [9.756, 2.488, 6.215], [10.453, 8.445, 3.39], [5.491, 3.384, 0.462], [0.403, 1.909, 3.062], [3.368, 2.657, 3.702], [5.738, 5.319, 5.155], [2.458, 10.363, 3.105], [9.615, 10.223, 8.813]], "O": [[10.318, 1.185, 4.666], [7.951, 1.935, 7.022], [3.689, 9.125, 4.498], [6.482, 6.974, 6.496], [1.551, 3.425, 2.23], [2.256, 9.281, 10.442], [10.597, 0.679, 10.18], [7.557, 4.812, 4.108], [6.094, 8.796, 10.417], [4.012, 6.437, 9.309], [7.887, 9.171, 7.926], [9.601, 1.738, 1.957], [2.35, 11.0, 6.922], [4.774, 1.181, 4.478], [10.983, 6.731, 2.209], [4.353, 10.278, 2.114], [3.51, 4.262, 0.274], [1.223, 5.55, 8.066], [7.033, 10.22, 2.326], [2.529, 1.206, 9.751], [7.09, 2.295, 1.246], [1.439, 0.712, 1.544], [1.032, 9.139, 4.612], [0.956, 3.484, 10.043], [3.756, 5.974, 5.884], [6.85, 5.695, 9.137], [9.421, 9.776, 4.927], [0.524, 6.343, 5.371], [9.901, 6.415, 9.109], [6.285, 9.87, 5.145], [9.349, 7.287, 6.587], [4.097, 7.498, 0.981], [4.97, 0.248, 10.096], [9.048, 4.515, 6.996], [9.982, 8.886, 10.564], [5.992, 5.314, 1.115], [1.127, 6.207, 10.744], [4.78, 4.201, 3.599], [4.201, 2.111, 1.701], [10.466, 0.641, 7.431], [1.98, 3.822, 4.727], [5.87, 3.775, 6.536], [8.975, 4.911, 1.459], [1.997, 1.0, 4.213], [2.283, 7.832, 7.099], [7.432, 1.708, 3.876], [5.783, 6.957, 3.434], [5.857, 2.915, 9.537], [2.493, 6.437, 3.078], [10.146, 3.927, 4.144], [7.971, 7.348, 0.712], [9.719, 9.916, 2.026], [8.887, 3.253, 9.55], [0.218, 9.133, 7.928], [7.977, 10.975, 10.107], [5.374, 0.781, 7.313], [3.208, 3.65, 8.284], [0.455, 3.132, 7.245], [8.684, 7.328, 3.964], [4.535, 9.236, 7.817], [1.294, 9.075, 2.001]], "Zr": [[0.265, 7.198, 7.361], [2.522, 5.052, 9.725]]}}, "structure_relaxed_by_dft": {"cubic_cell_side_angstrom": 10.991, "positions_angstrom": {"In": [[8.733, 0.117, 3.46], [0.805, 5.059, 3.384], [5.756, 6.726, 10.587], [4.512, 7.157, 7.431], [8.789, 1.762, 10.921], [2.262, 2.374, 0.513], [7.584, 6.203, 2.43], [0.367, 10.2, 0.49], [7.834, 8.627, 5.685], [7.236, 3.698, 8.161], [8.063, 9.385, 0.566], [0.835, 1.681, 8.689], [0.454, 10.718, 5.81], [4.291, 10.51, 5.975], [5.521, 8.949, 3.363], [9.935, 6.513, 0.284], [8.014, 6.993, 8.18], [5.789, 0.961, 2.463], [1.981, 7.379, 1.132], [2.375, 9.526, 8.388], [10.415, 4.373, 8.747], [6.335, 1.909, 5.693], [6.264, 10.303, 8.768], [4.232, 9.62, 0.121], [4.257, 1.826, 8.74], [4.302, 5.707, 2.296], [2.419, 7.453, 4.954], [8.407, 3.317, 2.761], [2.243, 4.357, 6.591], [9.231, 5.61, 5.179], [9.73, 2.506, 6.175], [10.43, 8.418, 3.396], [5.482, 3.364, 0.45], [0.389, 1.898, 3.048], [3.351, 2.636, 3.695], [5.713, 5.311, 5.131], [2.454, 10.33, 3.116], [9.596, 10.218, 8.784]], "O": [[10.274, 1.176, 4.644], [7.933, 1.933, 6.986], [3.695, 9.087, 4.494], [6.474, 6.973, 6.473], [1.533, 3.417, 2.218], [2.249, 9.246, 10.436], [10.582, 0.684, 10.152], [7.534, 4.787, 4.104], [6.098, 8.783, 10.385], [4.004, 6.427, 9.298], [7.874, 9.165, 7.897], [9.569, 1.719, 1.945], [2.361, 0.01, 6.919], [4.743, 1.159, 4.462], [10.946, 6.709, 2.21], [4.338, 10.252, 2.116], [3.505, 4.292, 0.32], [1.229, 5.554, 8.056], [7.012, 10.18, 2.305], [2.518, 1.175, 9.728], [7.07, 2.27, 1.235], [1.44, 0.701, 1.549], [1.039, 9.109, 4.621], [0.957, 3.47, 10.027], [3.748, 5.95, 5.878], [6.815, 5.685, 9.101], [9.407, 9.749, 4.918], [0.521, 6.325, 5.35], [9.881, 6.415, 9.091], [6.276, 9.862, 5.109], [9.333, 7.288, 6.569], [4.113, 7.492, 0.989], [4.971, 0.268, 10.091], [9.009, 4.526, 6.992], [9.955, 8.861, 10.529], [6.0, 5.285, 1.109], [1.12, 6.188, 10.729], [4.771, 4.163, 3.587], [4.178, 2.097, 1.686], [10.444, 0.658, 7.4], [1.976, 3.812, 4.712], [5.84, 3.768, 6.516], [8.962, 4.882, 1.456], [1.969, 0.986, 4.231], [2.294, 7.822, 7.088], [7.399, 1.7, 3.862], [5.746, 6.908, 3.426], [5.831, 2.924, 9.495], [2.489, 6.41, 3.062], [10.112, 3.902, 4.155], [7.946, 7.321, 0.703], [9.696, 9.885, 2.019], [8.862, 3.25, 9.522], [0.231, 9.132, 7.915], [7.959, 10.961, 10.075], [5.372, 0.78, 7.293], [3.191, 3.629, 8.276], [0.452, 3.145, 7.22], [8.645, 7.315, 3.948], [4.537, 9.219, 7.809], [1.287, 9.045, 2.014]], "Zr": [[0.268, 7.204, 7.342], [2.519, 5.049, 9.711]]}}, "run_times": ["r²SCAN response to a field in our DFT code, 3 runs (101 atoms): 28 to 32 s each on one H100."]}